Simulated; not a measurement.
{"formula": "V3CP", "space_group": "Pnma", "property": "Bader charges", "method": {"name": "r²SCAN, with Bader's analysis of the density", "program": "our DFT code", "known_error": "In our tests on over 100 crystals, our DFT code's and VASP's mean charges of an element differed by 0.01 e in the median, and by about 0.3 e at most, in perchlorates, where our DFT code's match a calculation with all the electrons."}, "notes": ["Sites are numbered by element in the order of the structure's list, and are given only where an element's atoms differ by 0.05 e or more.", "A Bader charge is not an oxidation state: in a salt it's usually smaller, and in an alloy it also counts how the atoms share the space.", "Our own script averages the atoms' charges, and gives any maximum of the density on a bond between two like atoms of a non-metal or metalloid to those atoms.", "Electrons between the atoms, as in an electride, count as an atom's unless the density has a maximum there."], "structure": {"cell": {"a": 6.582, "b": 3.07, "c": 10.947}, "sites": [["V", "4c", 0.0235, 0.25, 0.1067], ["V", "4c", 0.1603, 0.25, 0.5144], ["V", "4c", 0.3014, 0.25, 0.7888], ["C", "4c", 0.1594, 0.25, 0.9449], ["P", "4c", 0.4164, 0.25, 0.1764]], "relaxed_in": "r²SCAN", "starting_structure": "a calculated one from the Alexandria database"}, "values": {"mean_charges_e": {"V": 1.12, "C": -1.74, "P": -1.63}, "charges_of_unlike_sites_e": {"V1": 1.21, "V2": 1.05, "V3": 1.11}, "mean_basin_volumes_Å3": {"V": 9.3, "C": 10.4, "P": 17.1}}, "ground_state": {"method": "r²SCAN", "program": "our DFT code", "energy_above_hull_meV_per_atom": 15, "magnetic_order": "none"}, "run_times": {"this_property": ["Our DFT code, r²SCAN single point with Bader charges (20 atoms, 384 k-points): 16 s on 16 vCPUs (AMD EPYC)."]}}